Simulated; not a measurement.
{"formula": "La2CeBr6", "space_group": "C2/m", "property": "relaxed structure and formation energy", "method": {"name": "r²SCAN+rVV10", "program": "dft", "known_error": "On layered crystals in our tests, it missed measured formation enthalpies by 0.08 eV per atom and volumes by 1.9% on average. Its competing phases and elements may have used any of our builds. Put on one zero, their energies agreed within 0.13 meV per atom in nine of ten, but about one magnetic run in fifty ended in another state."}, "notes": ["The hull is built from a list of measured and predicted phases of these elements, in the same method. Most of those were relaxed by a learned potential and then loosely by DFT, which in a few left the potential's cell as it was.", "A label such as Br1 counts that element's sites, in the structure's order.", "The formation energy is relative to double hcp La, fcc Ce and solid Br₂.", "Our list of phases has no other structure of this formula, so none was compared.", "r²SCAN leaves the 4f electron of trivalent Ce at the Fermi level, which can make an insulator a metal. A partly filled 4f shell has several states in r²SCAN, and a calculation can end in one that is up to 0.1 eV per atom above the lowest.", "Beside the open 4f shell of trivalent Ce, Eu or Yb, the gap in r²SCAN+rVV10 usually opens at the 4f levels, and was 4 to 8 times too narrow in our tests on five oxides.", "r²SCAN+rVV10 can choose the wrong magnetic order, or give one to a crystal that really has none.", "The moment on Ce is the spin alone, without the orbital moment, which opposes the spin and is usually larger."], "caution": "Some of these results are doubtful; see the notes after them.", "values": {"formation_energy_eV_per_atom": -1.97, "energy_above_hull_meV_per_atom": 81, "cohesive_energy_eV_per_atom": 4.38, "band_gap_eV": 0.11, "gap_is_direct": false, "least_direct_gap_eV": 0.37, "density_g_per_cm3": 5.0, "volume_Å3_per_atom": 33.11, "magnetic_order": "ferromagnetic", "kind_of_order_is_decided_in_this_method": false, "net_moment_μB_per_formula_unit": 4.0, "dimensions_of_bonding": 2, "is_polar": false, "nearest_neighbours_Å": {"La–Br": 2.97, "Ce–Br": 3.06}, "neighbours": {"La": "6 Br at 2.97 to 3.11 Å, 2 Ce at 3.79 Å and 2 La at 4.03 Å [LaBr₆ octahedron, angles 80 to 105°]", "Ce": "6 Br (4 at 3.06 and 2 at 3.11 Å) and 4 La at 3.79 Å [CeBr₆ octahedron, angles 79 to 101°]", "Br1": "2 La at 3.01 Å and 1 Ce at 3.11 Å", "Br2": "3 La (2 at 3.05 and 1 at 3.11 Å)", "Br3": "1 La at 2.97 Å and 2 Ce at 3.06 Å"}, "lowest_mixture_of_other_formulas": [{"formula": "La2Br5", "space_group": "P2_1/m", "share_of_atoms": 0.778, "formation_energy_eV_per_atom": -2.213, "structure_is_from": "the Materials Project"}, {"formula": "Ce2Br5", "space_group": "P2_1/m", "share_of_atoms": 0.156, "formation_energy_eV_per_atom": -2.117, "structure_is_from": "the Materials Project"}, {"formula": "Ce", "share_of_atoms": 0.067}], "energy_above_that_mixture_meV_per_atom": 81}, "structure": {"cell": {"a": 15.567, "b": 4.034, "c": 9.925, "beta": 107.06}, "sites": [["La", "4i", 0.3496, 0, 0.6999], ["Ce", "2a", 0, 0, 0], ["Br", "4i", 0.0101, 0, 0.3172], ["Br", "4i", 0.3046, 0, 0.3729], ["Br", "4i", 0.3523, 0, 1.0009]], "relaxed_in": "r²SCAN+rVV10", "before_relaxation": {"source": "a calculated one from the Alexandria database", "space_group": "C2/m", "cell": {"a": 16.554, "b": 4.063, "c": 10.939, "beta": 113.33}, "sites": [["La", "4i", 0.3502, 0, 0.696], ["Ce", "2a", 0, 0, 0], ["Br", "4i", 0.0106, 0, 0.2898], ["Br", "4i", 0.3013, 0, 0.3897], ["Br", "4i", 0.355, 0, 0.9712]]}}, "notes_on_the_results": {"notes": ["DFT reaches this structure both by itself and after a learned potential has taken the relaxation's first steps. No distortion of lower symmetry was looked for, except any that an order of spins or orbitals brings, so the crystal may be unstable against one.", "Through its 6 Br, La shares edges with 4 La and 2 Ce. Through its 6 Br, Ce shares edges with 4 La and 2 Ce.", "The strongest bonds, judged by their lengths, form layers, and the shortest contact between those is Br–Br at 3.73 Å.", "The magnetic order is undecided, since the lowest states are too close to rank with confidence.", "The magnetic order is in doubt, since the runs that ranked the orders may have filled the orbitals differently.", "The band gap runs from the top of the valence bands at the zone-boundary point k = (1, 0, 0) in the majority spin to the bottom of the conduction bands at the zone-boundary point k = (0, 0, 0.5) in the other. The least direct gap within one spin lies at the zone-boundary point k = (1, 0, 0). Here k is in the reciprocal axes of the conventional cell."]}, "run_times": {"relaxation_and_ground_state": ["The learned potential PET-MAD, first guess at the structure, which DFT may not use (9 atoms): 15 s on 4 vCPUs (Intel Xeon).", "r²SCAN+rVV10 single point, 7 runs (9 atoms): from 10 s (36 k-points, light settings) to 30 s (36 k-points, spin-polarised, light settings) on 4 vCPUs (Intel Xeon), summing to 2.5 min.", "r²SCAN+rVV10 single point, 20 runs (spin-polarised): from 6 s (9 atoms, 60 k-points, light settings) to 34 s (18 atoms, 24 k-points, light settings) on 16 vCPUs (Intel Xeon), summing to 6.5 min.", "r²SCAN+rVV10 relaxation, 7 runs (spin-polarised): from 20 s (9 atoms, 144 k-points, 2 steps) to 33 s (18 atoms, 80 k-points, 2 steps) on 16 vCPUs (Intel Xeon), summing to 2.9 min.", "r²SCAN+rVV10 relaxation (18 atoms, 80 k-points, spin-polarised, 2 steps): 3.4 min on 32 vCPUs (Intel Xeon).", "r²SCAN+rVV10 single point (18 atoms, 80 k-points, spin-polarised): 5.0 min on 16 vCPUs (Intel Xeon).", "r²SCAN+rVV10 single point with band energies, 2 runs (9 atoms, 160 k-points, spin-polarised): 15 s (bands at 19 k-points) and 30 s (bands at 138 k-points) on 16 vCPUs (Intel Xeon).", "Together these used 6.0 vCPU-hours."]}}